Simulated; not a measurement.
{"formula": "Nd(IO3)3", "space_group": "P2_1/c", "property": "point defect", "of": {"defect": "O vacancy", "site": ["O", "4e", 0.3338, 0.5892, 0.8829]}, "method": {"name": "HSE06 supercell at one k-point, with the atoms held where r²SCAN left them after a search in PBEsol, and corrected for its size", "program": "VASP 6.6.1, with our DFT code for the band gap and the permittivities, and pydefect 0.10.1 for the correction", "known_error": "Seven anion vacancies' levels were 0.5 eV from measured ones on average."}, "notes": ["A charge more negative than −2 would be unusual for this defect, and isn't counted.", "Only the nearest neighbours are listed, so longer bonds may be left out.", "The remaining notes are on the crystal's structure and ground state.", "Nd is calculated as trivalent, with its 4f electrons held in the core, so their moment and levels are left out. Its PAW file is pslibrary's, regenerated with an added f projector that was set by agreement with VASP.", "The gap in r²SCAN is usually too narrow, but the 4f levels that are left out, above all Pr's and Tb's, can really lie inside a wide gap, and make the real one narrower still.", "The ground state's values with spin–orbit coupling are our DFT code's without it, plus the changes that VASP finds in r²SCAN, since our DFT code can't add it with our PAW files that hold 4f electrons in the core."], "caution": "Some of these results are doubtful; see the notes after them.", "values": {"host_band_gap_eV": 4.91, "stable_charges": null, "transition_levels": [{"charges": "+2/0", "above_valence_band_eV": 1.72, "below_conduction_band_eV": 3.19}, {"charges": "0/-2", "above_valence_band_eV": null, "below_conduction_band_eV": null}]}, "structure": {"cell": {"a": 8.866, "b": 5.947, "c": 16.839, "beta": 114.56}, "sites": [["Nd", "4e", 0.1396, 0.2313, 0.0996], ["I", "4e", 0.0703, 0.1863, 0.3507], ["I", "4e", 0.3591, 0.6393, 0.5225], ["I", "4e", 0.4168, 0.5916, 0.801], ["O", "4e", 0.0609, 0.0528, 0.703], ["O", "4e", 0.0931, 0.0894, 0.458], ["O", "4e", 0.0952, 0.609, 0.67], ["O", "4e", 0.1349, 0.5975, 0.4911], ["O", "4e", 0.3338, 0.5892, 0.8829], ["O", "4e", 0.3428, 0.1834, 0.2548], ["O", "4e", 0.3595, 0.0859, 0.9471], ["O", "4e", 0.3702, 0.5003, 0.1329], ["O", "4e", 0.4028, 0.0304, 0.1194]], "relaxed_in": "r²SCAN", "starting_structure": "a calculated one from the Materials Project"}, "ground_state": {"method": "r²SCAN", "program": "our DFT code", "energy_above_hull_meV_per_atom": 0, "magnetic_order_without_4f_moments": "none"}, "notes_on_the_results": {"notes": ["Charges from +2 to −4 were calculated, in a supercell of 104 atoms whose images lie 10.7 Å apart. There, at one mean-value k-point, away from Γ, VASP relaxed 17 defect structures with PBEsol, and then, with r²SCAN, the best at each charge that the defect held. A relaxation stops, often at its first step in the second functional, once it is predicted to gain under 4 meV more in the first or 8 meV in the second, and that gain is counted. One that runs out of steps may have up to 50 meV left. The size correction (after Kumagai and Oba) uses a static permittivity of 8.8 to 15.2 by axis. Of three sites it is on the one that is lowest at a charge of +2, by 0.13 and 0.23 eV in PBEsol. Its other charges were started only there, and on another site its levels may differ. Of the nine sites that O has, only three were calculated.", "VASP then ran HSE06 on seven of the defect's structures and on the perfect cell, with the atoms held. Those are the states that were stable in r²SCAN or might become so, and the hybrid hasn't tested any other charge. The valence-band top is the perfect cell's highest level, moved by r²SCAN's step from its k-point to the true top, and the gap of 4.9 eV is HSE06's by our DFT code. These values leave out spin–orbit coupling, which narrows the ground state's gap by 0.09 eV. The 4f electrons of Nd are held in the core, so any band edge, level or trapping that they would bring is left out.", "The study in r²SCAN has these doubts. At a charge of −2, but for the move of the conduction-band bottom to HSE06's, electrons are bound hardly more deeply than in the perfect crystal, if at all, and may lie on the host. So that charge isn't counted. At a charge of −4, but for the move of the conduction-band bottom to HSE06's, electrons are bound hardly more deeply than in the perfect crystal, if at all, and may lie on the host. So that charge isn't counted. Whether a charge more negative than 0 is stable isn't known, since that turns on an energy that this method can't give. The hybrid ran only on its structures, so a level beside a charge of −2 and −4 isn't settled here either.", "As the Fermi level rises through the gap, the defect's charge seems to go from +2 to 0, then −2, then −4. (+2/0) lies 1.72 eV above the valence-band top and 3.19 eV below the conduction-band bottom. It takes more than one electron at once, but there the charge +1 lies 0.02 eV higher, so near that a negative U isn't shown. (0/−2) isn't settled, and came out 3.69 eV above the valence-band top and 1.22 eV below the conduction-band bottom. It takes more than one electron at once (negative U), and there the charge −1 lies 0.50 eV higher. (−2/−4) isn't settled, and came out 3.91 eV above the valence-band top and 0.99 eV below the conduction-band bottom. It takes more than one electron at once (negative U), and there the charge −3 lies 0.30 eV higher.", "Counting from the valence-band top, the study from r²SCAN's energies, in the same gap, has (+2/+1) at 1.77 eV; (+1/0) at 1.81 eV; (0/−2) at 3.69 eV; (−2/−4) at 3.89 eV. Not all of that study's levels are settled.", "At a charge of +2, its nearest I (at first 1.81 Å away) moves about 0.9 Å outwards. At a charge of 0, its nearest I (at first 1.81 Å away) moves about 0.1 Å inwards. At a charge of −2, one O atom nearby moves 1.0 Å, and then has 1 I at 1.94 Å and 1 Nd at 2.28 Å, while one other O atom moves 0.5 Å away from the site. At a charge of −4, its nearest I (at first 1.81 Å away) moves about 0.1 Å inwards.", "At a charge of −4, HSE06 leaves a force of 0.8 eV/Å, net of any in the perfect cell, on an atom, so that state might gain up to some tenths of an eV by relaxing.", "At a charge of −4 the defect has more electrons than its kind usually holds. The extra electrons may be trapped on the host's atoms beside it, and no run shows whether they would be lower if trapped far away.", "HSE06 often makes so wide a gap too narrow, by a few tenths of an eV or, in the widest, by over 2 eV, so levels may lie further from one edge or both than is given, and one just inside the true gap may be missed."]}, "run_times": {"this_property": ["Our DFT code, r²SCAN single point (52 atoms, 12 k-points): 10 s on 16 vCPUs (AMD EPYC).", "Our DFT code, HSE06 single point with band energies (52 atoms, 8 k-points, bands at 2 k-points): 5.0 min on 32 vCPUs (Intel Xeon).", "Our DFT code, r²SCAN single point with band energies (52 atoms, 30 k-points, bands at 4 k-points): 18 s on 16 vCPUs (Intel Xeon).", "Our DFT code, r²SCAN DFPT Γ-point phonons, permittivity and Born charges with their ground state (52 atoms, 12 k-points, 48-point k-mesh for the field's response in a reduced basis): 86 min on 16 vCPUs (AMD EPYC).", "pydefect, finite-size charge corrections, 26 runs: 2 to 4 s each on 4 vCPUs, summing to 69 s.", "Its runs, timed or not, include those on the perfect crystal, and the semilocal search for the defect's structures."]}}